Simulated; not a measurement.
{"formula": "Pr2ThS5", "space_group": "Pnma", "property": "band gap under pressure", "method": {"name": "r²SCAN, from cells of slightly less and more volume with the shape and atoms relaxed, at 0 K", "program": "our DFT code", "known_error": "In our tests of r²SCAN on nine mostly stiff crystals without moments, the gap's dE/d ln V was on average 1.0 eV from the measured one and its dE/dP 7 meV per GPa, though a soft crystal's error per GPa can be many times that; none of those tests used our PAW files with 4f in the core."}, "notes": ["With 4f held in the core, the band edges are those of the other electrons, and the real crystal may have a 4f level between them.", "The slopes leave out spin–orbit coupling, which can change them.", "The remaining notes are on the crystal's structure and ground state.", "Pr is calculated as trivalent, with its 4f electrons held in the core, so their moment and levels are left out. Its PAW file is pslibrary's, regenerated with an added f projector that was set by agreement with VASP.", "The gap in r²SCAN is typically 20 to 30% too narrow, by our tests.", "The ground state's values with spin–orbit coupling are our DFT code's without it, plus the changes that VASP finds in r²SCAN, since our DFT code can't add it with our PAW files that hold 4f electrons in the core."], "values": {"gap_slope_with_pressure_meV_per_GPa": -19.3, "gap_slope_with_log_volume_eV": 1.44, "least_direct_gap_slope_with_log_volume_eV": 1.44, "hydrostatic_bulk_modulus_GPa": 74.3}, "structure": {"cell": {"a": 12.16, "b": 8.294, "c": 7.618}, "sites": [["Pr", "8d", 0.1777, 0.0001, 0.0191], ["Th", "4c", 0.4913, 0.25, 0.0741], ["S", "4c", 0.2157, 0.25, 0.3005], ["S", "4c", 0.3138, 0.25, 0.8279], ["S", "4c", 0.4985, 0.25, 0.4566], ["S", "8d", 0.0996, 0.0415, 0.661]], "relaxed_in": "r²SCAN", "starting_structure": "a calculated one from the Materials Project"}, "ground_state": {"method": "r²SCAN", "program": "our DFT code", "energy_above_hull_meV_per_atom": 0, "band_gap_eV": 1.74, "band_gap_with_spin_orbit_eV": 1.67, "magnetic_order_without_4f_moments": "none"}, "notes_on_the_results": {"notes": ["With 2% less and more volume (steps of 0.02 in ln V), and the shape and atoms relaxed, the pressure changes by +1.54 and −1.43 GPa, which is a bulk modulus of 74.3 GPa. Each 1% of volume changes a by 0.43%, b by 0.23% and c by 0.33%.", "The r²SCAN gap changes by −29 meV when squeezed and by +28 meV when stretched, so dE/d ln V is 1.44 eV and dE/dP is −19.3 meV per GPa.", "The gap stays direct, so the least direct gap has nearly the same slope."]}, "run_times": {"this_property": ["Our DFT code, r²SCAN relaxation in a fixed cell, 6 runs (32 atoms, 75 k-points): from 23 s (1 step) to 55 s (4 steps) on 16 vCPUs (AMD EPYC), summing to 4.0 min.", "Our DFT code, r²SCAN single point with band energies, 3 runs (32 atoms, 18 k-points, bands at 19 k-points): 11 to 51 s each on 16 vCPUs, summing to 82 s.", "Together these used 86 vCPU-minutes."]}}